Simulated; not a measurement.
{"formula": "BaCuB2O5", "space_group": "C2", "property": "relaxed structure and ground state", "method": {"name": "PBE", "program": "dft", "in_general": "The crystal is relaxed with density functional theory in a plane-wave PAW code, using PBE, a GGA functional, with spin. DFT starts from a learned potential's guess (PET-MAD or PET-OMat) where that lies near the starting structure, and from the starting structure too where the guess goes far. A few collinear magnetic orders are tried wherever a moment survives, and the relaxation keeps the starting symmetry unless such an order lowers it. All this is at 0 K, for perfectly ordered crystals, without zero-point energy, spin–orbit coupling, a Hubbard U or long-range dispersion forces."}, "values": {"volume_Å3_per_atom": 13.69, "density_g_per_cm3": 4.08, "formation_energy_eV_per_atom": -2.198, "band_gap_eV": 0.83, "least_direct_gap_eV": 1.0, "magnetic_order": "antiferromagnetic", "net_spin_moment_μB_per_formula_unit": 0.0, "largest_atomic_spin_moment_μB": 0.59}, "structure": {"cell": {"a": 6.486, "b": 9.243, "c": 4.14, "beta": 96.66}, "sites": [["Ba", "2a", 0, 0, 0], ["Cu", "2b", 0, 0.5877, 0.5], ["B", "4c", 0.1797, 0.3037, 0.4061], ["O", "2b", 0, 0.2346, 0.5], ["O", "4c", 0.1883, 0.7236, 0.7537], ["O", "4c", 0.2193, 0.4471, 0.4707]], "relaxed_in": "PBE", "starting_structure": "a measured one from the Crystallography Open Database", "before_relaxation": {"space_group": "C2", "cell": {"a": 6.485, "b": 9.165, "c": 3.971, "beta": 96.14}, "sites": [["Ba", "2a", 0, 0, 0], ["Cu", "2b", 0, 0.5898, 0.5], ["B", "4c", 0.1792, 0.3087, 0.4], ["O", "2b", 0, 0.238, 0.5], ["O", "4c", 0.1868, 0.7279, 0.757], ["O", "4c", 0.2137, 0.4529, 0.465]]}}, "measured": ["Measured at an unlisted temperature: a = 6.485 Å, b = 9.165 Å, c = 3.971 Å and β = 96.14° (Smith and Keszler, Journal of Solid State Chemistry, 1997; COD 1510883). The relaxed volume is 5.0% larger. In the measured cell, the relaxed fractional coordinates put every atom within 0.05 Å of its measured place."], "notes_on_the_results": {"notes": ["Relaxed BaCuB₂O₅: space group C2, 9 atoms in the primitive cell, 13.69 Å³ per atom, 4.08 g/cm³", "Neighbours: Ba has 10 O at 2.73 to 3.06 Å. Cu has 4 O (2 at 1.94 and 2 at 1.97 Å) [CuO₄, with angles of 93, 96, 101 and 144°]. B has 3 O (1 at 1.36, 1 at 1.37 and 1 at 1.42 Å). O1 has 2 B at 1.42 Å (127° apart) and 2 Ba at 3.00 Å. O2 has 1 B at 1.36 Å, 1 Cu at 1.97 Å (B–O–Cu 118°) and 2 Ba at 2.99 and 3.06 Å. O3 has 1 B at 1.37 Å, 1 Cu at 1.94 Å (B–O–Cu 123°) and 2 Ba at 2.73 and 2.86 Å. The shortest Ba–B distance is 3.35 Å and Ba–Cu 3.73 Å.", "Formation energy: −2.198 eV per atom, from bcc Ba (space group Im-3m), fcc Cu (space group Fm-3m), α-rhombohedral B (space group R-3m) and O₂ molecules.", "Magnetism: undecided, since the lowest states are too close to rank with confidence. One has a net moment of 1.0 μB per formula unit, and the results here are for another, which is antiferromagnetic, with no net moment. Spins are opposed in all of the Cu–Cu pairs at 4.14 Å and in none at 5.65 Å. The spins form alternating (001) layers, 4.1 Å apart. The moments within atomic spheres, whose radii are about 0.4 of each atom's shortest bond and so grow with it, are Cu ±0.59, O2 ±0.06, O3 ±0.07 μB.", "This is the lowest state found from eight collinear starts. On the structure relaxed from parallel spins, rougher runs with fewer k-points give the states these energies in meV per Cu, by the share of Cu–Cu pairs that are opposed: this order (all at 4.14 Å and none at 5.65 Å), −0.6; parallel, 0; all at 4.14 Å and half at 5.65 Å, +1.1; half at 4.14 Å and half at 5.65 Å, +1.4. With the full k-points, and relaxed only where that promised a gain, this state lies 0.6 meV per Cu below parallel spins. Relaxing this order promised next to no gain, so its structure is the one to which the parallel start relaxed. The gap depends on the order: in PBE and on the same k-points, the other state, with a net moment of 1.0 μB per formula unit, has a gap that is 0.06 eV narrower. The list leaves out further states, from +1.4 up.", "Band gap (PBE): 0.83 eV, indirect. The least direct gap is 1.00 eV. That is in the zone of the magnetic cell, which is twice as large as the crystal's primitive cell and folds its bands."]}, "run_times": {"this_calculation": ["PBE single point, 14 runs: from 6 s (9 atoms, 96 k-points, light settings) to 70 s (9 atoms, 324 k-points, spin-polarised) on 4 vCPUs (Intel Xeon), summing to 7.9 min.", "PBE single point, 2 runs (spin-polarised): 9 s (36 atoms, 32 k-points, light settings) and 11 s (18 atoms, 160 k-points) on 16 vCPUs (AMD EPYC).", "PBE relaxation (9 atoms, 175 k-points, spin-polarised, 13 steps): 64 s on 16 vCPUs (AMD EPYC).", "PBE single point with band energies, 2 runs (18 atoms, 160 k-points, spin-polarised): 21 s (bands at 52 k-points) and 76 s (bands at 158 k-points) on 16 vCPUs.", "Together these used 80 vCPU-minutes."]}}